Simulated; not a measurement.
{"formula": "BaZrF6", "space_group": "Cmme", "property": "infrared spectrum", "method": {"name": "r²SCAN, from the harmonic vibrations at Γ and the Born charges", "program": "dft", "known_error": "In our tests of r²SCAN on 200 measured infrared and Raman lines of 41 crystals, half of the frequencies were within 1.6% and nine in ten within 7%, soft ones worst, but no intensity was compared with a measurement."}, "notes": ["By symmetry, the optical modes are 6Ag + 5B1g + 6B2g + 7B3g, seen in Raman spectra alone; 6B1u + 6B2u + 5B3u, seen in infrared spectra alone; and 4Au, seen in neither.", "Only a few kinds of bond are examined in naming a mode's motion, so it may also stretch others.", "The lines are at their harmonic, transverse frequencies, and a negative one is imaginary. Stability away from Γ wasn't calculated. Intensities are areas, averaged over directions and for a mole of the formula as it's written. A relative one has the largest as 100, and is null where symmetry forbids the line. Brackets give the direction of the field that is absorbed. Only the main shares of the kinetic energy are given.", "The remaining notes are on the crystal's structure and ground state.", "A real form can lie above another if it is made at high pressure or temperature. DFT can also misrank two forms, as r²SCAN puts rutile above anatase, and hcp Co above bcc.", "The gap of a halide in r²SCAN is typically 25 to 35% too narrow, by our tests."], "caution": "Some of these results are doubtful; see the notes after them.", "structure": {"cell": {"a": 7.626, "b": 11.514, "c": 5.464}, "sites": [["Ba", "4g", 0, 0.25, 0.4377], ["Zr", "4a", 0.25, 0, 0], ["F", "8m", 0, 0.0658, 0.1586], ["F", "16o", 0.1924, 0.1265, 0.7518]], "relaxed_in": "r²SCAN", "starting_structure": "a measured one from the Crystallography Open Database"}, "values": {"infrared_active_lines": 17, "strongest_line_cm-1": 460, "its_intensity_km_per_mol": 696, "total_intensity_km_per_mol": 2709, "highest_polar_longitudinal_frequency_cm-1": 594, "lines": [{"frequency_cm-1": -10, "symmetry": "B3g", "relative_intensity": null, "raman_active": true, "kinetic_energy": "F 95%"}, {"frequency_cm-1": 60, "symmetry": "B1g", "relative_intensity": null, "raman_active": true, "kinetic_energy": "F 97%"}, {"frequency_cm-1": 87, "symmetry": "B3u (∥ a)", "relative_intensity": 9, "raman_active": false, "kinetic_energy": "Ba 53%, F 31%, Zr 16%"}, {"frequency_cm-1": 91, "symmetry": "Ag", "relative_intensity": null, "raman_active": true, "kinetic_energy": "Ba 94%"}, {"frequency_cm-1": 95, "symmetry": "B3g", "relative_intensity": null, "raman_active": true, "kinetic_energy": "Ba 91%"}, {"frequency_cm-1": 101, "symmetry": "B1u (∥ c)", "relative_intensity": 11, "raman_active": false, "kinetic_energy": "F 59%, Ba 35%"}, {"frequency_cm-1": 107, "symmetry": "B2g", "relative_intensity": null, "raman_active": true, "kinetic_energy": "Ba 79%, Zr 16%"}, {"frequency_cm-1": 119, "symmetry": "B2u (∥ b)", "relative_intensity": 17, "raman_active": false, "kinetic_energy": "F 59%, Ba 37%"}, {"frequency_cm-1": 119, "symmetry": "B3u (∥ a)", "relative_intensity": 0, "raman_active": false, "kinetic_energy": "F 85%"}, {"frequency_cm-1": 125, "symmetry": "Ag", "relative_intensity": null, "raman_active": true, "kinetic_energy": "F 95%"}, {"frequency_cm-1": 143, "symmetry": "B1u (∥ c)", "relative_intensity": 11, "raman_active": false, "kinetic_energy": "F 88%"}, {"frequency_cm-1": 150, "symmetry": "B2u (∥ b)", "relative_intensity": 8, "raman_active": false, "kinetic_energy": "F 91%"}, {"frequency_cm-1": 151, "symmetry": "B1g", "relative_intensity": null, "raman_active": true, "kinetic_energy": "Zr 60%, F 40%"}, {"frequency_cm-1": 155, "symmetry": "B2g", "relative_intensity": null, "raman_active": true, "kinetic_energy": "F 84%"}, {"frequency_cm-1": 172, "symmetry": "B2g", "relative_intensity": null, "raman_active": true, "kinetic_energy": "F 73%, Zr 15%"}, {"frequency_cm-1": 177, "symmetry": "B1g", "relative_intensity": null, "raman_active": true, "kinetic_energy": "F 93%"}, {"frequency_cm-1": 178, "symmetry": "B3u (∥ a)", "relative_intensity": 77, "raman_active": false, "kinetic_energy": "F 57%, Zr 43%", "motion": "stretches Zr–F"}, {"frequency_cm-1": 193, "symmetry": "B3g", "relative_intensity": null, "raman_active": true, "kinetic_energy": "F 96%"}, {"frequency_cm-1": 199, "symmetry": "Au", "relative_intensity": null, "raman_active": false, "kinetic_energy": "F 100%"}, {"frequency_cm-1": 209, "symmetry": "B1u (∥ c)", "relative_intensity": 0, "raman_active": false, "kinetic_energy": "F 72%, Zr 16%"}, {"frequency_cm-1": 215, "symmetry": "B3g", "relative_intensity": null, "raman_active": true, "kinetic_energy": "F 69%, Zr 29%"}, {"frequency_cm-1": 219, "symmetry": "Au", "relative_intensity": null, "raman_active": false, "kinetic_energy": "F 100%"}, {"frequency_cm-1": 219, "symmetry": "B2g", "relative_intensity": null, "raman_active": true, "kinetic_energy": "F 69%, Zr 25%"}, {"frequency_cm-1": 225, "symmetry": "B2u (∥ b)", "relative_intensity": 0, "raman_active": false, "kinetic_energy": "F 66%, Zr 21%"}, {"frequency_cm-1": 241, "symmetry": "Ag", "relative_intensity": null, "raman_active": true, "kinetic_energy": "F 100%"}, {"frequency_cm-1": 276, "symmetry": "Ag", "relative_intensity": null, "raman_active": true, "kinetic_energy": "F 100%"}, {"frequency_cm-1": 292, "symmetry": "B1u (∥ c)", "relative_intensity": 3, "raman_active": false, "kinetic_energy": "F 83%, Zr 17%"}, {"frequency_cm-1": 294, "symmetry": "B2u (∥ b)", "relative_intensity": 0, "raman_active": false, "kinetic_energy": "F 96%"}, {"frequency_cm-1": 307, "symmetry": "B3g", "relative_intensity": null, "raman_active": true, "kinetic_energy": "Zr 49%, F 48%"}, {"frequency_cm-1": 334, "symmetry": "B2u (∥ b)", "relative_intensity": 14, "raman_active": false, "kinetic_energy": "F 86%"}, {"frequency_cm-1": 341, "symmetry": "Au", "relative_intensity": null, "raman_active": false, "kinetic_energy": "F 100%", "motion": "stretches Zr–F"}, {"frequency_cm-1": 358, "symmetry": "B1g", "relative_intensity": null, "raman_active": true, "kinetic_energy": "F 88%", "motion": "stretches Zr–F"}, {"frequency_cm-1": 363, "symmetry": "B1u (∥ c)", "relative_intensity": 19, "raman_active": false, "kinetic_energy": "F 89%"}, {"frequency_cm-1": 376, "symmetry": "B3u (∥ a)", "relative_intensity": 29, "raman_active": false, "kinetic_energy": "F 97%", "motion": "stretches Zr–F"}, {"frequency_cm-1": 379, "symmetry": "B2g", "relative_intensity": null, "raman_active": true, "kinetic_energy": "F 96%", "motion": "stretches Zr–F"}, {"frequency_cm-1": 425, "symmetry": "B1g", "relative_intensity": null, "raman_active": true, "kinetic_energy": "F 82%, Zr 18%", "motion": "stretches Zr–F"}, {"frequency_cm-1": 433, "symmetry": "B3g", "relative_intensity": null, "raman_active": true, "kinetic_energy": "F 89%", "motion": "stretches Zr–F"}, {"frequency_cm-1": 449, "symmetry": "B3u (∥ a)", "relative_intensity": 7, "raman_active": false, "kinetic_energy": "F 97%", "motion": "stretches Zr–F"}, {"frequency_cm-1": 460, "symmetry": "B2u (∥ b)", "relative_intensity": 100, "raman_active": false, "kinetic_energy": "F 68%, Zr 31%", "motion": "stretches Zr–F"}, {"frequency_cm-1": 463, "symmetry": "B1u (∥ c)", "relative_intensity": 83, "raman_active": false, "kinetic_energy": "F 77%, Zr 23%", "motion": "stretches Zr–F"}, {"frequency_cm-1": 476, "symmetry": "B2g", "relative_intensity": null, "raman_active": true, "kinetic_energy": "F 74%, Zr 26%", "motion": "stretches Zr–F"}, {"frequency_cm-1": 484, "symmetry": "B3g", "relative_intensity": null, "raman_active": true, "kinetic_energy": "F 97%", "motion": "stretches Zr–F"}, {"frequency_cm-1": 484, "symmetry": "Ag", "relative_intensity": null, "raman_active": true, "kinetic_energy": "F 100%"}, {"frequency_cm-1": 551, "symmetry": "Au", "relative_intensity": null, "raman_active": false, "kinetic_energy": "F 100%", "motion": "stretches Zr–F"}, {"frequency_cm-1": 555, "symmetry": "Ag", "relative_intensity": null, "raman_active": true, "kinetic_energy": "F 100%", "motion": "stretches Zr–F"}]}, "ground_state": {"method": "r²SCAN", "program": "dft", "energy_above_hull_meV_per_atom": 9, "magnetic_order": "none"}, "notes_on_the_results": {"notes": ["The second strongest line, at 463 cm⁻¹, is 83% as strong as the strongest, so a small error could make them change places.", "The Born charges, as means over directions and each element's atoms, are 2.83 for Ba, 4.71 for Zr and −1.26 for F. A line's dipole needn't follow from the mean Born charges, since their principal values run from −2.22 to −0.58 for F.", "The lowest vibration at Γ, at 10i cm⁻¹, is too near zero to tell whether the crystal would distort.", "The remaining notes are on the crystal's structure and ground state.", "The crystal lies 9 meV per atom above another structure of this formula, a measured one (COD 2106543) in space group P2_1/c."]}, "run_times": {"this_property": ["r²SCAN DFPT Γ-point phonons, permittivity and Born charges with their ground state (16 atoms, 48 k-points, further k-points of its own for the field's response): 29 s on 16 vCPUs (AMD EPYC)."]}}